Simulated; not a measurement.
{"formula": "FeZr2F11", "space_group": "Ibam", "property": "Bader charges", "method": {"name": "r²SCAN+U (U = 2.5 eV on Fe), with Bader's analysis of the density", "program": "our DFT code", "known_error": "In our tests on over 100 crystals, our DFT code's and VASP's mean charges of an element differed by 0.01 e in the median, and by about 0.3 e at most, in perchlorates, where our DFT code's match a calculation with all the electrons."}, "notes": ["A Bader charge is not an oxidation state: in a salt it's usually smaller, and in an alloy it also counts how the atoms share the space.", "Our own script averages the atoms' charges, and gives any maximum of the density on a bond between two like atoms of a non-metal or metalloid to those atoms.", "The remaining notes are on the crystal's structure and ground state.", "In our tests on five chlorides and bromides, the gap in r²SCAN with a U was up to 1.5 eV too narrow. We have tested no fluoride, whose gap may be several eV too narrow.", "r²SCAN+U can choose the wrong magnetic order, or give one to a crystal that really has none."], "structure": {"cell": {"a": 7.813, "b": 9.629, "c": 10.128}, "sites": [["Fe", "4a", 0, 0, 0.25], ["Zr", "8j", 0.1264, 0.311, 0], ["F", "4d", 0.5, 0, 0], ["F", "8j", 0.1369, 0.7155, 0], ["F", "16k", 0.0801, 0.137, 0.131], ["F", "16k", 0.2354, 0.3995, 0.1527]], "relaxed_in": "r²SCAN+U (U = 2.5 eV on Fe)", "starting_structure": "a calculated one from the Alexandria database"}, "values": {"mean_charges_e": {"Fe": 2.2, "Zr": 2.91, "F": -0.73}, "mean_basin_volumes_Å3": {"Fe": 7.8, "Zr": 9.8, "F": 14.3}}, "ground_state": {"method": "r²SCAN+U", "program": "our DFT code", "energy_above_hull_meV_per_atom": 102, "magnetic_order": "antiferromagnetic"}, "notes_on_the_results": {"notes": ["The basins leave out 3% of the cell, where the density is under 0.001 electrons per bohr³."]}, "run_times": {"this_property": ["Our DFT code, r²SCAN+U single point with Bader charges (56 atoms, 48 k-points, spin-polarised): 90 s on 16 vCPUs (AMD EPYC)."]}}